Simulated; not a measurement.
{"property": "hyperfine couplings of a paramagnetic defect, as ESR and ENDOR would see them", "host": "wurtzite AlN", "formula": "AlN", "defect": "O on a site of N next to an interstitial H", "symbol": "O_N–H_i", "charge": 1, "spin_S": "1/2", "method": "Every coupling is calculated by DFT, and not measured, in the plane-wave PAW program VASP 6.6.1 (a patched build), with the tensors as in Szász, Hornos, Marsman and Gali (Phys. Rev. B 88, 075202). Each is under its method's name: the screened hybrid HSE06; DD-PBE0, an unscreened hybrid with a share of 1/ε∞ = 0.236 of exact exchange (with ε∞ from r²SCAN in our DFT code); the meta-GGA r²SCAN; or the GGA PBEsol. With less exact exchange a trapped carrier tends to spread further. The cell has 160 sites, on r²SCAN's lattice from our DFT code, with the Γ point alone, a cutoff of 400 eV and the PAW files Al_GW, H, N and O. The starting structure and the spin came from an earlier search over sites, shapes and spins, in r²SCAN and HSE06 in our DFT code. HSE06 relaxed it at that spin, aiming at forces under 0.05 eV/Å. Each method was then made self-consistent at that one structure and spin, from HSE06's orbitals. To show the one k-point's error, which is probably smaller in the hybrids, PBEsol was also run on a 2×2×2 Monkhorst–Pack mesh. The contact term includes VASP's perturbative term for the core's polarisation at N and O, which VASP finds with a GGA's potential in every method. It leaves out the frozen core's polarisation at Al. The calculation is scalar-relativistic, with no spin–orbit coupling, and so has no g shift and no orbital term. It has no vibrations either. Nuclear spins, moments and abundances are from EasySpin's table, after Stone (IAEA INDC(NDS)-0658 and 0650).", "lab_check": "For nuclei other than transition-metal guests' own, the method passed its check against 73 measured couplings of 45 centres: HSE06's median error in a coupling's size was 7%, with 65 within 30%. DD-PBE0's was 7%, r²SCAN's 10% and PBEsol's 19%. HSE06's median error in 16 measured quadrupole couplings' sizes was 8%, and 58 of 71 centres had the point group of their source's model. Signs weren't checked, and many of the measured values were read from abstracts or from others' tables. Another 8 measured centres have no finished calculation.", "known_error": "In tests in HSE06 on a few centres, the largest coupling of the atom with the most spin changed by up to 7% in a cell twice as large (5 centres, in SiC, AlN, Si₃N₄ and HfO₂), by up to 3% with a higher cutoff and finer grids (9 centres), and by under 1% when relaxed further (10). In the first two of those tests, weaker couplings changed by up to 11% and 6%. All of those were at the Γ point. For five more centres in smaller cells of InGaZnO₄, In₂O₃ and ZnO, three of them at a mean-value point, the higher cutoff and finer grids changed none by over 4%. In narrower gaps the spin reaches further, and the errors are larger: for Se⁺ in Si, in PBEsol, 512 sites on a mesh changed the nearest Si's coupling by about 20%, and a weaker one by over a factor of two. Each PAW file was tested on a few small radicals or free ions, against all-electron X2C in PySCF in the same functional, with the coupling's operator by our own code. Each isotope below has VASP's error in a for the worst test with s-like spin, and for the worst with pure p or d spin, whose a comes from polarisation alone, where there was such a test. Those errors are percentages of the all-electron HSE06 value, and a positive one lies on the side away from zero. With p or d spin, much of r²SCAN's and PBEsol's difference from HSE06 in a is this error in the core's treatment, so b and the atoms' spins compare the functionals more fairly. The field gradients weren't tested in that way. Quadrupole couplings of B, Zn, Ga, Ge and In may be somewhat off. Searching 61 defects again, with three times the random moves, found a lower state at 7 of their 183 stable charges (4%).", "definitions": "Couplings are for H = S·A·I, with the state's whole spin S, and include the sign of the isotope's magnetic moment. The isotropic part a is the contact term. The axial part b is half of the dipolar principal value of largest size, so an axial tensor has a + 2b along its axis and a − b across it. At g = 2, 28.0 MHz splits a line by 1 mT. Vzz is the electric field gradient's principal value of largest size, and η is |Vxx − Vyy|/|Vzz|. In the methods other than HSE06, b and Vzz are from the principal values whose axes lie nearest to HSE06's. An atom's spin is the net spin, in electrons, of all the space that is nearer to it than to any other atom, so a vacancy's is shared among its neighbours. The parts by angular momentum are those within its PAW sphere, which misses much of a diffuse orbital and can take in some of a neighbour's. Places are in Å from the defect's middle. They and the axes are in the Cartesian frame of the primitive cell below. A small v is a vacancy.", "notes": ["In the search this charge was never the lowest, at any Fermi level in the gap, so it would be seen only out of equilibrium, as after light or irradiation.", "The quadrupole coupling of Al may be somewhat too small, through its PAW file."], "structure_in_HSE06": {"in_words": "One O lies on a 4-fold site of N, with 4 Al at 1.93 to 1.98 Å and 1 H at 2.32 Å. One H lies between the sites, with 3 Al at 1.96 to 2.02 Å, 5 N at 2.08 to 2.33 Å and 1 O at 2.32 Å. Those two atoms are 2.32 Å apart.", "atoms_as_element_x_y_z_spin": ["O -0.77 0.45 -0.74 0.02", "H 0.77 -0.45 0.74 0.53", "Al -2.35 1.36 -0.09 0.00", "Al -0.74 0.43 -2.68 0.00", "Al 0.87 1.33 -0.08 0.01", "Al -0.72 -1.42 -0.08 0.01", "Al 2.37 -1.37 -0.10 0.00", "N -0.75 -1.36 1.81 0.08", "N 0.81 1.33 1.81 0.08", "N 2.37 -1.37 1.82 0.05", "N 2.38 0.43 -0.71 0.06", "N 0.82 -2.28 -0.71 0.06", "Al -0.75 0.43 2.43 0.00", "Al 0.82 -2.28 2.41 0.00", "Al 2.38 0.43 2.41 0.00"]}, "spin_on_all_atoms_by_element": {"HSE06": {"Al": 0.07, "H": 0.53, "N": 0.38, "O": 0.03}, "DD-PBE0": {"Al": 0.07, "H": 0.53, "N": 0.38, "O": 0.03}, "r²SCAN": {"Al": 0.07, "H": 0.51, "N": 0.4, "O": 0.02}, "PBEsol": {"Al": 0.1, "H": 0.47, "N": 0.4, "O": 0.03}, "PBEsol on the mesh": {"Al": 0.09, "H": 0.47, "N": 0.41, "O": 0.03}}, "isotopes": {"¹H": {"I": "1/2", "γ/2π_MHz/T": 42.577, "natural_abundance_percent": 99.9885, "tests_on_radicals": {"with s-like spin": {"all_electron_a_in_HSE06_MHz": 1440, "VASP's_error_percent": {"HSE06": 0, "r²SCAN": 1, "PBEsol": 0}}}}, "¹⁷O": {"I": "5/2", "γ/2π_MHz/T": -5.774, "Q_barn": -0.0256, "natural_abundance_percent": 0.038, "tests_on_radicals": {"with s-like spin": {"all_electron_a_in_HSE06_MHz": -275, "VASP's_error_percent": {"HSE06": 3, "r²SCAN": 15, "PBEsol": 6}}, "with pure p spin": {"all_electron_a_in_HSE06_MHz": -58.8, "VASP's_error_percent": {"HSE06": 5, "r²SCAN": 69, "PBEsol": 19}}, "VASP's_error_in_b_in_HSE06_percent": 2}}, "²⁷Al": {"I": "5/2", "γ/2π_MHz/T": 11.103, "Q_barn": 0.1466, "natural_abundance_percent": 100.0, "tests_on_radicals": {"with s-like spin": {"all_electron_a_in_HSE06_MHz": 640, "VASP's_error_percent": {"HSE06": -1, "r²SCAN": -5, "PBEsol": 0}}, "with pure p spin": {"all_electron_a_in_HSE06_MHz": -118, "VASP's_error_percent": {"HSE06": 4, "r²SCAN": 11, "PBEsol": -4}}, "VASP's_error_in_b_in_HSE06_percent": 0}}, "¹⁴N": {"I": "1", "γ/2π_MHz/T": 3.078, "Q_barn": 0.02044, "natural_abundance_percent": 99.632, "tests_on_radicals": {"with s-like spin": {"all_electron_a_in_HSE06_MHz": 127, "VASP's_error_percent": {"HSE06": 2, "r²SCAN": 13, "PBEsol": 5}}, "with pure p spin": {"all_electron_a_in_HSE06_MHz": 26.2, "VASP's_error_percent": {"HSE06": 6, "r²SCAN": 67, "PBEsol": 22}}, "VASP's_error_in_b_in_HSE06_percent": 3}}}, "about_the_shells": "No symmetry was imposed on the runs. The approximate point group has those of the crystal's operations that keep the nearby atoms within 0.07 Å (0.2 Å in a flexible network, if its bonds match), and the main spins and their couplings within 15%, in HSE06 or on a mesh if one was run. Spins and tensors are averaged over it, since the supercell and its k-point often have less symmetry than the defect. Where they split like nuclei by more than that, the group found is too low. A shell is the nuclei of one element that lie about as far from the defect's middle and whose principal values match within about 5% of the largest, by symmetry or by chance. Its values are their mean, and its place, neighbours and axis are those of one of them. Only the defect's own atoms, those with the most spin and the most strongly coupled are given, and none that lies nearly as close to the defect's image in the next cell. The values are for one frozen structure, whose spin can be gathered on fewer atoms than ESR finds. A real centre that hops or tunnels between like distortions shows their average, and one on another of the host's sites may differ.", "approximate_point_group": "Cs", "shells": [{"nucleus": "¹H", "count": 1, "role": "the defect's own and the one with the most spin in HSE06", "place_Å": "0.78 -0.45 0.74", "neighbours": "3 Al at 1.96 to 2.02 Å and 3 N at 2.08 to 2.14 Å", "spin_on_each_atom": {"HSE06": 0.528, "DD-PBE0": 0.526, "r²SCAN": 0.51, "PBEsol": 0.472, "PBEsol on the mesh": 0.47}, "spin_in_its_sphere_in_HSE06": {"s": 0.291, "p": 0.002}, "isotropic_a_MHz": {"HSE06": 1110, "DD-PBE0": 1108, "r²SCAN": 1113, "PBEsol": 956, "PBEsol on the mesh": 954}, "axial_b_MHz": {"HSE06": 2.6, "DD-PBE0": 2.6, "r²SCAN": 2.77, "PBEsol": 2.18, "PBEsol on the mesh": 2.13}, "principal_values_in_HSE06_MHz": [1115, 1108, 1106]}, {"nucleus": "¹⁷O", "count": 1, "role": "the defect's own", "place_Å": "-0.78 0.45 -0.74", "from_the_nearest_atom_with_the_most_spin_Å": 2.32, "neighbours": "4 Al at 1.93 to 1.98 Å", "spin_on_each_atom": {"HSE06": 0.025, "DD-PBE0": 0.025, "r²SCAN": 0.024, "PBEsol": 0.026, "PBEsol on the mesh": 0.026}, "spin_in_its_sphere_in_HSE06": {"s": 0.002, "p": 0.019}, "isotropic_a_MHz": {"HSE06": -16.0, "DD-PBE0": -16.0, "r²SCAN": -17.3, "PBEsol": -16.4, "PBEsol on the mesh": -14.0}, "core's_part_of_a_in_HSE06_MHz": 3.15, "axial_b_MHz": {"HSE06": -4.52, "DD-PBE0": -4.52, "r²SCAN": -4.47, "PBEsol": -4.24, "PBEsol on the mesh": -4.46}, "principal_values_in_HSE06_MHz": [-25.1, -11.5, -11.5], "axis_of_b_in_HSE06": "0.70 -0.40 0.59", "quadrupole_coupling_eQVzz/h_MHz": {"HSE06": 0.3, "DD-PBE0": 0.3, "r²SCAN": 0.37, "PBEsol": 0.33, "PBEsol on the mesh": 0.34}, "η_in_HSE06": 0.18}, {"nucleus": "²⁷Al", "count": 2, "place_Å": "0.81 3.14 2.41", "from_the_nearest_atom_with_the_most_spin_Å": 3.96, "neighbours": "4 N at 1.88 to 1.90 Å", "spin_on_each_atom": {"HSE06": 0.013, "DD-PBE0": 0.013, "r²SCAN": 0.014, "PBEsol": 0.015, "PBEsol on the mesh": 0.014}, "spin_in_its_sphere_in_HSE06": {"s": 0.003, "p": 0.007, "d": 0.002}, "isotropic_a_MHz": {"HSE06": 27.0, "DD-PBE0": 27.4, "r²SCAN": 29.5, "PBEsol": 30.3, "PBEsol on the mesh": 26.0}, "axial_b_MHz": {"HSE06": 3.18, "DD-PBE0": 3.19, "r²SCAN": 3.3, "PBEsol": 3.28, "PBEsol on the mesh": 3.32}, "principal_values_in_HSE06_MHz": [33.3, 23.9, 23.8], "axis_of_b_in_HSE06": "-0.01 0.97 0.24", "quadrupole_coupling_eQVzz/h_MHz": {"HSE06": 2.0, "DD-PBE0": 2.0, "r²SCAN": 1.95, "PBEsol": 1.98, "PBEsol on the mesh": 1.94}, "η_in_HSE06": 0.91}, {"nucleus": "²⁷Al", "count": 2, "place_Å": "0.87 1.33 -0.08", "from_the_nearest_atom_with_the_most_spin_Å": 1.96, "neighbours": "3 N at 1.87 to 1.89 Å, 1 H at 1.96 Å and 1 O at 1.98 Å", "spin_on_each_atom": {"HSE06": 0.005, "DD-PBE0": 0.005, "r²SCAN": 0.004, "PBEsol": 0.01, "PBEsol on the mesh": 0.01}, "spin_in_its_sphere_in_HSE06": {"s": -0.003, "p": -0.001, "d": 0.008}, "isotropic_a_MHz": {"HSE06": -27.2, "DD-PBE0": -26.6, "r²SCAN": -23.7, "PBEsol": -13.1, "PBEsol on the mesh": -12.3}, "axial_b_MHz": {"HSE06": 2.06, "DD-PBE0": 2.06, "r²SCAN": 1.85, "PBEsol": 2.18, "PBEsol on the mesh": 2.19}, "principal_values_in_HSE06_MHz": [-29.7, -28.8, -23.0], "axis_of_b_in_HSE06": "0.33 0.94 -0.08", "quadrupole_coupling_eQVzz/h_MHz": {"HSE06": 13.7, "DD-PBE0": 13.7, "r²SCAN": 13.1, "PBEsol": 13.1, "PBEsol on the mesh": 13.1}, "η_in_HSE06": 0.29}, {"nucleus": "²⁷Al", "count": 1, "place_Å": "3.93 -2.27 2.40", "from_the_nearest_atom_with_the_most_spin_Å": 4.01, "neighbours": "4 N at 1.88 to 1.90 Å", "spin_on_each_atom": {"HSE06": 0.009, "DD-PBE0": 0.009, "r²SCAN": 0.009, "PBEsol": 0.01, "PBEsol on the mesh": 0.009}, "spin_in_its_sphere_in_HSE06": {"s": 0.002, "p": 0.004, "d": 0.001}, "isotropic_a_MHz": {"HSE06": 20.6, "DD-PBE0": 20.9, "r²SCAN": 22.2, "PBEsol": 23.4, "PBEsol on the mesh": 18.4}, "axial_b_MHz": {"HSE06": 2.16, "DD-PBE0": 2.17, "r²SCAN": 2.21, "PBEsol": 2.22, "PBEsol on the mesh": 2.28}, "principal_values_in_HSE06_MHz": [25.0, 18.5, 18.5], "axis_of_b_in_HSE06": "0.84 -0.48 0.26", "quadrupole_coupling_eQVzz/h_MHz": {"HSE06": 1.92, "DD-PBE0": 1.93, "r²SCAN": 1.9, "PBEsol": 1.9, "PBEsol on the mesh": 1.84}, "η_in_HSE06": 0.52}, {"nucleus": "¹⁴N", "count": 2, "place_Å": "0.81 1.33 1.81", "from_the_nearest_atom_with_the_most_spin_Å": 2.08, "neighbours": "4 Al at 1.89 to 1.91 Å and 1 H at 2.08 Å", "spin_on_each_atom": {"HSE06": 0.084, "DD-PBE0": 0.084, "r²SCAN": 0.087, "PBEsol": 0.085, "PBEsol on the mesh": 0.085}, "spin_in_its_sphere_in_HSE06": {"s": 0.006, "p": 0.059}, "isotropic_a_MHz": {"HSE06": 15.5, "DD-PBE0": 15.4, "r²SCAN": 17.5, "PBEsol": 13.2, "PBEsol on the mesh": 12.3}, "core's_part_of_a_in_HSE06_MHz": -4.24, "axial_b_MHz": {"HSE06": 4.62, "DD-PBE0": 4.62, "r²SCAN": 4.86, "PBEsol": 4.46, "PBEsol on the mesh": 4.48}, "principal_values_in_HSE06_MHz": [24.7, 10.9, 10.8], "axis_of_b_in_HSE06": "0.07 0.76 0.64", "quadrupole_coupling_eQVzz/h_MHz": {"HSE06": 0.44, "DD-PBE0": 0.44, "r²SCAN": 0.45, "PBEsol": 0.44, "PBEsol on the mesh": 0.41}, "η_in_HSE06": 0.17}, {"nucleus": "¹⁴N", "count": 2, "place_Å": "0.82 -2.28 -0.71", "from_the_nearest_atom_with_the_most_spin_Å": 2.33, "neighbours": "4 Al at 1.87 to 1.90 Å", "spin_on_each_atom": {"HSE06": 0.061, "DD-PBE0": 0.061, "r²SCAN": 0.063, "PBEsol": 0.063, "PBEsol on the mesh": 0.064}, "spin_in_its_sphere_in_HSE06": {"s": 0.004, "p": 0.043}, "isotropic_a_MHz": {"HSE06": 8.57, "DD-PBE0": 8.49, "r²SCAN": 10.0, "PBEsol": 7.21, "PBEsol on the mesh": 6.6}, "core's_part_of_a_in_HSE06_MHz": -3.13, "axial_b_MHz": {"HSE06": 3.43, "DD-PBE0": 3.43, "r²SCAN": 3.6, "PBEsol": 3.36, "PBEsol on the mesh": 3.4}, "principal_values_in_HSE06_MHz": [15.4, 5.18, 5.11], "axis_of_b_in_HSE06": "-0.05 0.84 0.53", "quadrupole_coupling_eQVzz/h_MHz": {"HSE06": 0.21, "DD-PBE0": 0.21, "r²SCAN": 0.22, "PBEsol": 0.2, "PBEsol on the mesh": 0.21}, "η_in_HSE06": 0.17}, {"nucleus": "¹⁴N", "count": 1, "place_Å": "2.37 -1.37 1.82", "from_the_nearest_atom_with_the_most_spin_Å": 2.14, "neighbours": "4 Al at 1.89 to 1.92 Å and 1 H at 2.14 Å", "spin_on_each_atom": {"HSE06": 0.051, "DD-PBE0": 0.051, "r²SCAN": 0.052, "PBEsol": 0.052, "PBEsol on the mesh": 0.053}, "spin_in_its_sphere_in_HSE06": {"s": 0.004, "p": 0.036}, "isotropic_a_MHz": {"HSE06": 8.74, "DD-PBE0": 8.67, "r²SCAN": 9.85, "PBEsol": 7.26, "PBEsol on the mesh": 6.41}, "core's_part_of_a_in_HSE06_MHz": -2.59, "axial_b_MHz": {"HSE06": 2.94, "DD-PBE0": 2.94, "r²SCAN": 3.05, "PBEsol": 2.83, "PBEsol on the mesh": 2.92}, "principal_values_in_HSE06_MHz": [14.6, 5.81, 5.79], "axis_of_b_in_HSE06": "0.69 -0.40 0.61", "quadrupole_coupling_eQVzz/h_MHz": {"HSE06": 0.21, "DD-PBE0": 0.21, "r²SCAN": 0.2, "PBEsol": 0.22, "PBEsol on the mesh": 0.22}, "η_in_HSE06": 0.1}], "agreement_between_methods": {"about": "Each is against HSE06. The overlap is 1 − Σ|s − s′|/Σ(|s| + |s′|) over all atoms, and is 1 where their spins are the same. The counts and the mean are over the shells above that have a principal value of 5 MHz or more in HSE06, and the mean is of the changes' sizes, in the principal value whose axis lies nearest to that of HSE06's largest. DD-PBE0 has nearly HSE06's share of exact exchange in this host, so their agreement is little test.", "DD-PBE0": {"overlap_of_the_atoms'_spins": 1.0, "shells_with_the_same_sign_of_a": "8 of 8", "same_strongest_shell": true, "mean_change_in_the_largest_principal_value_percent": 1}, "r²SCAN": {"overlap_of_the_atoms'_spins": 0.98, "shells_with_the_same_sign_of_a": "8 of 8", "same_strongest_shell": true, "mean_change_in_the_largest_principal_value_percent": 8}, "PBEsol": {"overlap_of_the_atoms'_spins": 0.94, "shells_with_the_same_sign_of_a": "8 of 8", "same_strongest_shell": true, "mean_change_in_the_largest_principal_value_percent": 14}}, "host_crystal": {"space_group": "P6_3mc", "primitive_cell_Å": ["3.1071 0.0000 0.0000", "-1.5536 2.6908 0.0000", "0.0000 0.0000 4.9789"], "supercell_matrix": [[-4, 0, 0], [1, -2, 2], [2, 5, 0]], "nearest_image_Å": 12.4}, "run_times": ["a rough start in PBEsol or PBEsol+U, an HSE06 relaxation, and the couplings in HSE06 and then in the three other methods, and in PBEsol on a mesh, in VASP (161 atoms): 2,092 s on 16 vCPUs (Intel Xeon)."]}